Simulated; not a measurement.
{"formula": "Na4CaSi2Se6", "space_group": "C2", "property": "spin–orbit splittings at the band edges", "method": {"name": "r²SCAN with spin–orbit coupling", "program": "dft", "known_error": "In our tests on 11 semiconductors with no atom heavier than tellurium, r²SCAN's split-off energies were typically 5% under the measured ones (in Carrier and Wei, arXiv:cond-mat/0403409), while its gaps are usually too narrow, and its spin splittings have had only one test against measurement (Sakano et al., arXiv:1205.3005)."}, "notes": ["The bands, and so the gap, were made self-consistent with spin–orbit coupling, with no atom moved.", "Coordinates of k are in the reciprocal axes of the conventional cell.", "The remaining notes are on the crystal's structure and ground state.", "The gap in r²SCAN is typically 20 to 30% too narrow, by our tests."], "values": {"r²SCAN_gap_without_the_coupling_eV": 3.24, "r²SCAN_gap_with_the_coupling_eV": 3.21, "valence_top_at": "near k = (0.29, 0.04, 0.31)", "conduction_bottom_at": "zone-boundary point k = (0, 0, 0.5)", "valence_spin_splitting_meV": 24, "conduction_spin_splitting_meV": 0, "conduction_spin_splitting_coefficient_α_eV_Å": "under 0.05"}, "structure": {"cell": {"a": 7.834, "b": 12.188, "c": 7.062, "beta": 107.09}, "sites": [["Na", "2a", 0, 0, 0], ["Na", "2a", 0, 0.3082, 0], ["Na", "2a", 0, 0.6439, 0], ["Na", "2b", 0, 0.4691, 0.5], ["Ca", "2b", 0, 0.8257, 0.5], ["Si", "4c", 0.1557, 0.1505, 0.5564], ["Se", "4c", 0.2398, 0.9943, 0.742], ["Se", "4c", 0.2462, 0.6528, 0.7174], ["Se", "4c", 0.2464, 0.8024, 0.2525]], "relaxed_in": "r²SCAN", "starting_structure": "a guess, made by putting other elements into another crystal's structure, and relaxing or resizing it with learned potentials"}, "ground_state": {"method": "r²SCAN", "program": "dft", "energy_above_hull_meV_per_atom": 0, "magnetic_order": "none"}, "notes_on_the_results": {"notes": ["Without the coupling, neither edge is a threefold level that lies clear of the other bands, so no split-off energy is given.", "Spins at the valence edge: the band's two branches lie 24 meV apart. The edge is a valley away from the k-points at which time reversal makes them meet, so it has no linear coefficient. Of such points the band comes nearest to the edge at the zone-boundary point k = (0.5, 0.5, −0.5), 53 meV lower, near which its branches part by 2αk, with α of 0.10 eV Å along [2 3 0], under 0.05 roughly along [3 −1 3], and next to nothing at right angles to both.", "Spins at the conduction edge: the band's two branches lie within 1 meV of each other. Near the zone-boundary point k = (0, 0, 0.5) they have no splitting that is linear in k, or one with a coefficient under 0.05 eV Å. The fit gives about 0.022, which is too small to be resolved here."]}, "run_times": {"this_property": ["r²SCAN+SOC single point with band energies (13 atoms, 30 k-points, with a search for the band edges over many further k-points): 40 s on 16 vCPUs (AMD EPYC)."]}}